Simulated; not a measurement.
{"formula": "LiY4ZnAl2", "space_group": "R-3m", "property": "electric field gradients and quadrupole couplings", "method": {"name": "r²SCAN", "program": "dft", "known_error": "In our tests on 74 crystals, 83 quadrupole couplings of various elements lay typically 10% from the measured ones, and within 25% four times in five, though small ones can be far off."}, "notes": ["The gradients are for atoms at rest. Vzz is the tensor's principal value of largest size. A coupling is the size of eQVzz/h, for the isotope's tabulated quadrupole moment Q (Stone, IAEA, INDC(NDS)-0833, 2021). A site's number counts its element's sites in the structure's order."], "caution": "Some of these results are doubtful; see the notes after them.", "structure": {"cell": {"a": 5.123, "c": 25.139}, "sites": [["Li", "3a", 0, 0, 0], ["Y", "6c", 0, 0, 0.1279], ["Y", "6c", 0, 0, 0.3781], ["Zn", "3b", 0, 0, 0.5], ["Al", "6c", 0, 0, 0.2538]], "relaxed_in": "r²SCAN", "starting_structure": "a calculated one from the Alexandria database"}, "values": {"sites": {"Li": {"Vzz_1e21_V_per_m2": -0.02}, "Y1": {"Vzz_1e21_V_per_m2": 0.55, "asymmetry": 0.0}, "Y2": {"Vzz_1e21_V_per_m2": -0.73, "asymmetry": 0.0}, "Zn": {"Vzz_1e21_V_per_m2": 0.25, "asymmetry": 0.0, "isotope": "67Zn", "quadrupole_coupling_size_MHz": 0.73, "highest_NQR_line_MHz": 0.219}, "Al": {"Vzz_1e21_V_per_m2": 0.25, "asymmetry": 0.0, "Vzz_axis": "along c (towards a neighbouring Y)", "isotope": "27Al", "quadrupole_coupling_size_MHz": 0.888, "highest_NQR_line_MHz": 0.266}}}, "ground_state": {"method": "r²SCAN", "program": "dft", "energy_above_hull_meV_per_atom": 0, "magnetic_order": "none"}, "notes_on_the_results": {"notes": ["By Löwdin's projections, Al's p orbital along the axis of Vzz holds 0.93 electrons, and the two across it 0.95 each on average. These counts move charge from anions to cations, so they compare only between sites with like neighbours, and to about 0.03 electron. In our tests an imbalance of under 0.2 electron followed the gradient poorly.", "At Li, Y1, Y2 and Zn, a coarser mesh of k-points may change the gradient by up to a quarter, or by 0.04 × 10²¹ V/m² where it is small.", "At Li the asymmetry comes out as 0.00, and 7Li's coupling and highest NQR line as 0.019 and 0.009 MHz. Only Vzz is given as a value, and it shows only that the gradient is near zero, since in a metal so small a one may be mostly the k-mesh's noise."]}, "run_times": {"this_property": ["r²SCAN single point with electric field gradients, 2 runs (8 atoms): 4 s (1,323 k-points) and 12 s (2,048 k-points) on 16 vCPUs.", "r²SCAN single point (8 atoms, 500 k-points): 13 s on 4 vCPUs (Intel Xeon).", "Together these used 5.1 vCPU-minutes."]}}